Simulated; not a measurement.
{"material": "C2/m NbSb₂(20-1) on Fm-3m Ag(100)", "family": "joints between two conductors", "design": {"substrate": "Ag", "film": "NbSb2", "fit": 1}, "method": "One abrupt interface between two stoichiometric slabs in vacuum, at 0 K, with the film strained to the substrate. Indices are on the axes of each space group's standard setting. Each crystal was relaxed beforehand in r²SCAN+rVV10 in VASP. The learned potential PET-MAD ranked its faces and endings, and with D3 chose the arrangement, and but for magnetic metals and some other magnets set the film's thinning and inner displacements and each slab's far face, which DFT holds as they are. r²SCAN+rVV10 in our DFT code (PAW, 480 eV, dipole correction) relaxed up to 6 Å on each side of the interface, and the same atoms of each slab alone, for up to three pairs of endings. The values are those of the pair with the highest work of separation less the cost of its two cuts, which is the potential's less what the bare slabs gain in DFT.", "check_against_measurements": {"summary": "The works were compared with published values for 30 pairs. The 6 pairs of solid elements, whose values rest on estimated surface energies, were 0.27 J/m² off (root mean square), but the 24 of a metal on a carbide, nitride or boride, mostly measured as liquid drops and then raised by 28% (the median by which the solid metals' calculated surface energies exceed their liquids' measured surface tensions), were 1.3 J/m² too high on average, and their differences hardly beat predicting none (1.15 against 1.26 J/m²). The work functions of 41 faces, nearly all of elements, were 0.31 eV off, and 0.11 eV too low on average. Works between other compounds, and the distance, are unchecked. About a fifth of the library was added after this comparison: most of its magnets, ordered alloys and semimetals, every crystal of over 24 atoms, and those with Pr, Nd or a noble gas.", "properties": {"work of separation": {"bar": "missed, with an error in a change of 1.18 J/m², against a bar of 0.45 and 1.44 for predicting no change", "least_change_taken_as_resolved": "1.45 J/m²"}, "contact potential": {"bar": "missed, with an error in a change of 0.41 eV, against a bar of 0.30 and 0.82 for predicting no change", "least_change_taken_as_resolved": "0.45 eV"}}}, "warnings": ["Nothing tests how far the two crystals would react in time, or whether this interface could be grown. Other faces, endings or oxygen contents can give very different values."], "caution": "Some of these results are doubtful; see the notes after them.", "substrate": {"formula": "Ag", "space_group": "Fm-3m", "lattice_lengths_A": [4.083, 4.083, 4.083], "face": "(100)", "cells_in_the_ending": 1, "outer_planes_before_relaxing": "Ag, Ag at 2.0 Å", "bare_work_function_eV": 4.28}, "film": {"formula": "NbSb2", "space_group": "C2/m", "lattice_lengths_A": [10.262, 3.658, 8.371], "face": "(20-1)", "cells_in_the_ending": 1, "outer_planes_before_relaxing": "Sb, Sb at 0.3 Å, Nb at 1.0 Å, Nb at 2.1 Å", "on_the_relaxed_bare_face": "each element's outermost atom lies at a depth of 0.0 Å for Sb and 1.0 Å for Nb", "note": "The lattice lengths are the unstrained crystal's, and the bare levels the strained film's.", "bare_work_function_eV": 4.83}, "fit": "5 cells of NbSb₂(20-1) on 16 of Ag(100), with [1-32] along [01-2], in 133.3 Å² and 186 atoms; the film is strained by +0.0% and −0.2% in the plane and +0.3% along its normal", "values": {"work_of_separation_J_per_m2": 1.59, "shortest_distance_across_A": 2.66, "contact_potential_eV": 0.55}, "standard_errors": {}, "definitions": {"work_of_separation_J_per_m2": "The energy to part the interface into two relaxed slabs, with the film still strained.", "shortest_distance_across_A": "The shortest distance between an atom of the substrate and one of the film.", "contact_potential_eV": "The film's work function less the substrate's, on the bare faces that join."}, "search": ["the learned potential PET-MAD, with D3's dispersion, relaxed 32 placings, and has a work of separation of 1.77 J/m² for this one", "NbSb₂ ends, before relaxing and in one cell of its face, in Sb, Sb at 0.3 Å, Nb at 1.0 Å, Nb at 2.1 Å"], "other_endings": [], "bonding": "shortest distance across 2.66 Å (Sb–Ag, the film's atom first); contacts within 1.17 times their covalent radii and 0.7 Å of both atoms' shortest: Sb–Ag 18.7 per nm² at 2.66–3.26 Å, Nb–Ag 3.0 per nm² at 3.23–3.26 Å", "structure": {"cell_A": [[2.887, 8.661, 0.0], [-14.434, 2.887, 0.0], [0.0, 0.0, 40.32]], "symbols": "Ag Ag Ag Ag Ag Ag Ag Ag Ag Ag Ag Ag Ag Ag Ag Ag Ag Ag Ag Ag Ag Ag Ag Ag Ag Ag Ag Ag Ag Ag Ag Ag Ag Ag Ag Ag Ag Ag Ag Ag Ag Ag Ag Ag Ag Ag Ag Ag Ag Ag Ag Ag Ag Ag Ag Ag Ag Ag Ag Ag Ag Ag Ag Ag Ag Ag Ag Ag Ag Ag Ag Ag Ag Ag Ag Ag Ag Ag Ag Ag Ag Ag Ag Ag Ag Ag Ag Ag Ag Ag Ag Ag Ag Ag Ag Ag Sb Sb Nb Nb Sb Sb Sb Sb Nb Nb Sb Sb Sb Sb Nb Nb Sb Sb Sb Sb Nb Nb Sb Sb Sb Sb Nb Nb Sb Sb Sb Sb Nb Nb Sb Sb Sb Sb Nb Nb Sb Sb Sb Sb Nb Nb Sb Sb Sb Sb Nb Nb Sb Sb Sb Sb Nb Nb Sb Sb Sb Sb Nb Nb Sb Sb Sb Sb Nb Nb Sb Sb Sb Sb Nb Nb Sb Sb Sb Sb Nb Nb Sb Sb Sb Sb Nb Nb Sb Sb", "substrate_atoms": 96, "positions_from_the_learned_potential_A": [[-10.11, 4.33, 7.37], [-11.55, 2.89, 9.38], [-10.1, 4.33, 11.42], [-11.55, 2.89, 13.47], [-10.12, 4.4, 15.48], [-11.44, 2.96, 17.44], [-10.11, 7.22, 7.37], [-11.55, 5.77, 9.38], [-10.1, 7.22, 11.42], [-11.56, 5.79, 13.46], [-10.12, 7.22, 15.59], [-11.64, 5.77, 17.74], [-10.11, 10.11, 7.37], [-11.55, 8.66, 9.38], [-10.1, 10.11, 11.42], [-11.55, 8.66, 13.49], [-10.09, 10.09, 15.55], [-11.54, 8.64, 17.57], [-7.22, 4.33, 7.37], [-8.66, 2.89, 9.38], [-7.22, 4.33, 11.42], [-8.67, 2.9, 13.47], [-7.21, 4.38, 15.47], [-8.61, 2.84, 17.31], [-7.22, 7.22, 7.37], [-8.66, 5.77, 9.38], [-7.22, 7.22, 11.42], [-8.68, 5.8, 13.46], [-7.26, 7.22, 15.54], [-8.69, 5.72, 17.68], [-7.22, 10.11, 7.37], [-8.66, 8.66, 9.38], [-7.22, 10.11, 11.42], [-8.68, 8.66, 13.47], [-7.22, 10.07, 15.46], [-8.59, 8.68, 17.65], [-4.33, 4.33, 7.37], [-5.78, 2.89, 9.38], [-4.33, 4.33, 11.42], [-5.77, 2.89, 13.43], [-4.38, 4.33, 15.44], [-5.77, 2.86, 17.54], [-4.33, 7.22, 7.37], [-5.78, 5.77, 9.38], [-4.33, 7.22, 11.42], [-5.79, 5.79, 13.44], [-4.35, 7.23, 15.44], [-5.84, 5.85, 17.54], [-7.22, 1.45, 7.37], [-5.78, 8.66, 9.38], [-7.22, 1.45, 11.42], [-5.79, 8.66, 13.44], [-4.27, 10.09, 15.43], [-5.63, 8.68, 17.51], [-1.45, 4.33, 7.37], [-2.89, 2.89, 9.38], [-1.44, 4.33, 11.42], [-2.88, 2.88, 13.45], [-1.44, 4.33, 15.46], [-2.94, 2.94, 17.41], [-1.45, 7.22, 7.37], [-2.89, 5.77, 9.38], [-1.44, 7.22, 11.42], [-2.88, 5.78, 13.45], [-1.4, 7.23, 15.48], [-2.98, 5.8, 17.39], [-4.33, 1.45, 7.37], [-2.89, 8.66, 9.38], [-4.33, 1.45, 11.42], [-2.87, 8.65, 13.43], [-4.31, 1.42, 15.46], [-2.8, 8.63, 17.49], [-12.99, 4.33, 7.37], [2.89, 8.66, 9.38], [-12.99, 4.33, 11.42], [-11.53, 11.53, 13.47], [-13.0, 4.34, 15.52], [-14.38, 2.89, 17.66], [1.44, 4.33, 7.37], [-0.0, 2.89, 9.38], [-12.99, 7.22, 11.42], [0.0, 2.87, 13.46], [-13.0, 7.2, 15.55], [-0.13, 2.82, 17.51], [1.44, 7.22, 7.37], [-0.0, 5.77, 9.38], [1.44, 7.22, 11.42], [0.02, 5.77, 13.46], [1.46, 7.21, 15.55], [-0.06, 5.74, 17.57], [-1.45, 1.45, 7.37], [-0.0, 8.66, 9.38], [-1.44, 1.45, 11.42], [0.03, 8.65, 13.45], [-1.44, 1.38, 15.5], [0.02, 8.7, 17.68], [-5.34, 4.34, 32.95], [-1.15, 9.1, 32.7], [-6.44, 1.86, 31.88], [-0.43, 6.93, 30.78], [-2.82, 8.33, 30.23], [-4.97, 3.23, 29.85], [-7.3, 4.46, 27.87], [-3.09, 9.17, 27.55], [-4.91, 3.07, 26.91], [-2.37, 7.0, 25.76], [-4.19, 0.9, 25.12], [-6.91, 3.3, 24.8], [-2.32, 6.84, 22.81], [-4.46, 1.72, 22.46], [-6.86, 3.12, 21.89], [-0.87, 8.22, 20.74], [-3.26, 9.65, 19.97], [-5.41, 4.5, 19.85], [-8.8, 3.18, 32.95], [-4.62, 7.94, 32.7], [-7.02, 9.37, 31.88], [-3.89, 5.78, 30.78], [-6.28, 7.18, 30.23], [-8.43, 2.08, 29.85], [-10.76, 3.3, 27.87], [-6.56, 8.02, 27.55], [-8.37, 1.91, 26.91], [-5.84, 5.85, 25.76], [-4.77, 8.4, 25.12], [-10.38, 2.15, 24.8], [-5.78, 5.69, 22.82], [-5.04, 9.21, 22.45], [-7.43, 10.64, 21.9], [-4.34, 7.07, 20.68], [-6.76, 8.5, 19.99], [-8.88, 3.44, 19.86], [-9.38, 10.69, 32.95], [-8.08, 6.79, 32.7], [-10.48, 8.21, 31.88], [-7.36, 4.62, 30.78], [-9.75, 6.02, 30.23], [-9.01, 9.58, 29.85], [-11.34, 10.81, 27.87], [-10.02, 6.86, 27.55], [-8.95, 9.42, 26.91], [-9.3, 4.7, 25.76], [-8.23, 7.25, 25.12], [-10.95, 9.65, 24.8], [-9.24, 4.54, 22.84], [-8.53, 8.06, 22.47], [-10.91, 9.47, 21.86], [-7.78, 5.92, 20.75], [-10.16, 7.28, 19.84], [-9.47, 10.91, 19.85], [1.59, 6.65, 32.95], [-11.55, 5.63, 32.7], [0.49, 4.17, 31.88], [-10.82, 3.47, 30.78], [-13.21, 4.87, 30.23], [-12.48, 8.43, 29.85], [-0.37, 6.77, 27.87], [-13.49, 5.71, 27.55], [-12.41, 8.26, 26.91], [-12.77, 3.54, 25.76], [-11.69, 6.1, 25.12], [0.02, 5.61, 24.8], [-12.72, 3.37, 22.84], [-11.95, 6.92, 22.46], [0.09, 5.44, 21.86], [-11.25, 4.74, 20.76], [0.82, 3.25, 20.0], [1.5, 6.94, 19.75], [-1.87, 5.49, 32.95], [-0.58, 1.59, 32.7], [-2.98, 3.02, 31.88], [-11.4, 10.97, 30.78], [-2.24, 0.83, 30.23], [-1.51, 4.39, 29.85], [-3.83, 5.61, 27.87], [-2.52, 1.67, 27.55], [-1.44, 4.22, 26.91], [1.09, 8.16, 25.76], [-0.72, 2.05, 25.12], [-3.45, 4.46, 24.8], [1.14, 7.99, 22.82], [-1.0, 2.89, 22.46], [-3.4, 4.29, 21.88], [-0.27, 0.72, 20.76], [-2.64, 2.09, 19.96], [-1.94, 5.7, 19.85]], "relaxed_positions_A": [[-10.11, 4.33, 7.37], [-11.55, 2.89, 9.38], [-10.1, 4.33, 11.42], [-11.55, 2.89, 13.5], [-10.13, 4.41, 15.53], [-11.47, 2.93, 17.48], [-10.11, 7.22, 7.37], [-11.55, 5.77, 9.38], [-10.1, 7.22, 11.42], [-11.56, 5.8, 13.48], [-10.11, 7.23, 15.64], [-11.61, 5.75, 17.78], [-10.11, 10.11, 7.37], [-11.55, 8.66, 9.38], [-10.1, 10.11, 11.42], [-11.55, 8.66, 13.52], [-10.1, 10.08, 15.6], [-11.55, 8.62, 17.65], [-7.22, 4.33, 7.37], [-8.66, 2.89, 9.38], [-7.22, 4.33, 11.42], [-8.67, 2.91, 13.5], [-7.22, 4.38, 15.52], [-8.62, 2.85, 17.37], [-7.22, 7.22, 7.37], [-8.66, 5.77, 9.38], [-7.22, 7.22, 11.42], [-8.68, 5.8, 13.49], [-7.26, 7.22, 15.58], [-8.67, 5.74, 17.74], [-7.22, 10.11, 7.37], [-8.66, 8.66, 9.38], [-7.22, 10.11, 11.42], [-8.68, 8.66, 13.5], [-7.22, 10.06, 15.51], [-8.59, 8.69, 17.72], [-4.33, 4.33, 7.37], [-5.78, 2.89, 9.38], [-4.33, 4.33, 11.42], [-5.77, 2.89, 13.46], [-4.38, 4.33, 15.49], [-5.76, 2.87, 17.61], [-4.33, 7.22, 7.37], [-5.78, 5.77, 9.38], [-4.33, 7.22, 11.42], [-5.79, 5.79, 13.46], [-4.35, 7.22, 15.48], [-5.82, 5.84, 17.59], [-7.22, 1.45, 7.37], [-5.78, 8.66, 9.38], [-7.22, 1.45, 11.42], [-5.78, 8.67, 13.47], [-4.27, 10.11, 15.48], [-5.65, 8.68, 17.55], [-1.45, 4.33, 7.37], [-2.89, 2.89, 9.38], [-1.44, 4.33, 11.42], [-2.88, 2.87, 13.48], [-1.44, 4.33, 15.49], [-2.92, 2.91, 17.46], [-1.45, 7.22, 7.37], [-2.89, 5.77, 9.38], [-1.44, 7.22, 11.42], [-2.88, 5.77, 13.47], [-1.39, 7.24, 15.52], [-2.97, 5.8, 17.44], [-4.33, 1.45, 7.37], [-2.89, 8.66, 9.38], [-4.33, 1.45, 11.42], [-2.88, 8.65, 13.45], [-4.3, 1.42, 15.51], [-2.82, 8.63, 17.53], [-12.99, 4.33, 7.37], [2.89, 8.66, 9.38], [-12.99, 4.33, 11.42], [-11.53, 11.52, 13.49], [-13.0, 4.33, 15.55], [-14.4, 2.91, 17.73], [1.44, 4.33, 7.37], [-0.0, 2.89, 9.38], [-12.99, 7.22, 11.42], [0.01, 2.87, 13.48], [-12.99, 7.2, 15.58], [-0.09, 2.84, 17.53], [1.44, 7.22, 7.37], [-0.0, 5.77, 9.38], [1.44, 7.22, 11.42], [0.02, 5.77, 13.49], [1.46, 7.2, 15.61], [-0.07, 5.73, 17.62], [-1.45, 1.45, 7.37], [-0.0, 8.66, 9.38], [-1.44, 1.45, 11.42], [0.03, 8.65, 13.47], [-1.43, 1.37, 15.55], [0.01, 8.66, 17.75], [-5.34, 4.36, 33.09], [-1.16, 9.12, 32.83], [-6.44, 1.89, 32.02], [-0.43, 6.96, 30.91], [-2.82, 8.36, 30.37], [-4.97, 3.26, 29.98], [-7.3, 4.49, 28.01], [-3.1, 9.2, 27.69], [-4.91, 3.09, 27.05], [-2.37, 7.03, 25.89], [-4.19, 0.92, 25.25], [-6.91, 3.33, 24.94], [-2.32, 6.85, 22.93], [-4.48, 1.74, 22.57], [-6.87, 3.14, 21.98], [-0.87, 8.24, 20.86], [-3.24, 9.63, 20.05], [-5.41, 4.53, 19.94], [-8.8, 3.21, 33.09], [-4.62, 7.97, 32.83], [-7.02, 9.39, 32.02], [-3.89, 5.8, 30.91], [-6.29, 7.2, 30.37], [-8.44, 2.1, 29.98], [-10.76, 3.33, 28.01], [-6.56, 8.04, 27.69], [-8.37, 1.94, 27.05], [-5.84, 5.88, 25.89], [-4.77, 8.43, 25.25], [-10.38, 2.17, 24.94], [-5.77, 5.7, 22.93], [-5.06, 9.23, 22.55], [-7.43, 10.65, 21.99], [-4.33, 7.07, 20.82], [-6.73, 8.47, 20.07], [-8.88, 3.44, 19.95], [-9.38, 10.72, 33.09], [-8.08, 6.81, 32.83], [-10.48, 8.24, 32.02], [-7.36, 4.65, 30.91], [-9.75, 6.05, 30.37], [-9.01, 9.61, 29.98], [-11.34, 10.84, 28.01], [-10.02, 6.89, 27.69], [-8.95, 9.44, 27.05], [-9.3, 4.72, 25.89], [-8.23, 7.28, 25.25], [-10.96, 9.68, 24.94], [-9.24, 4.55, 22.95], [-8.54, 8.08, 22.56], [-10.91, 9.48, 21.95], [-7.79, 5.92, 20.86], [-10.14, 7.26, 19.93], [-9.46, 10.91, 19.94], [1.59, 6.67, 33.09], [-11.55, 5.66, 32.83], [0.49, 4.2, 32.02], [-10.82, 3.49, 30.91], [-13.21, 4.89, 30.37], [-12.48, 8.46, 29.98], [-0.37, 6.8, 28.01], [-13.49, 5.73, 27.69], [-12.42, 8.29, 27.05], [-12.77, 3.57, 25.89], [-11.7, 6.12, 25.25], [0.01, 5.64, 24.94], [-12.72, 3.38, 22.95], [-11.96, 6.93, 22.55], [0.09, 5.45, 21.95], [-11.25, 4.75, 20.87], [0.82, 3.22, 20.06], [1.49, 6.93, 19.85], [-1.88, 5.52, 33.09], [-0.58, 1.62, 32.83], [-2.98, 3.04, 32.02], [-11.4, 11.0, 30.91], [-2.24, 0.85, 30.37], [-1.51, 4.41, 29.98], [-3.84, 5.64, 28.01], [-2.52, 1.69, 27.69], [-1.45, 4.25, 27.05], [1.09, 8.19, 25.89], [-0.73, 2.08, 25.25], [-3.45, 4.48, 24.94], [1.14, 8.0, 22.93], [-1.0, 2.9, 22.56], [-3.38, 4.29, 21.97], [-0.27, 0.71, 20.86], [-2.64, 2.08, 20.05], [-1.95, 5.74, 19.94]], "largest_force_eV_per_A": 0.063}, "notes_on_the_results": {"warnings": ["NbSb₂ has few states at its Fermi level, which its faces, strain or doping can therefore move, and it's calculated without spin–orbit coupling."]}, "run_times": ["structure search with the learned potential PET-MAD and D3 (186 atoms): 173 s on 16 vCPUs (AMD EPYC).", "r²SCAN+rVV10 relaxation of a slab in our DFT code, 3 runs (90 to 186 atoms): 141 to 1,118 s each on 16 vCPUs (AMD EPYC, Intel Xeon).", "r²SCAN+rVV10 single point of a slab in our DFT code (186 atoms): 1,287 s on 60 vCPUs (Intel Xeon).", "r²SCAN+rVV10 single point of a slab in our DFT code, 2 runs (90 to 96 atoms): 113 to 237 s each on 16 vCPUs (AMD EPYC)."]}